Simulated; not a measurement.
{"formula": "TbErAg2Se4", "space_group": "Cmm2", "property": "point defect", "of": {"defect": "F on Se's site", "site": ["Se", "4d", 0.204, 0, 0.7191]}, "method": {"name": "HSE06 supercell at one k-point, with the atoms held where r²SCAN left them after a search in PBEsol, and corrected for its size", "program": "VASP 6.6.1, with our DFT code for the band gap and the permittivities, and pydefect 0.10.1 for the correction"}, "notes": ["Charges from +1 to −1 were calculated, in a supercell of 48 atoms whose images lie 9.6 Å apart. There, at one mean-value k-point, away from Γ, VASP relaxed twelve defect structures with PBEsol, and then, with r²SCAN, the best at each charge that the defect held. A relaxation stops, often at its first step in the second functional, once it is predicted to gain under 4 meV more in the first or 8 meV in the second, and that gain is counted. One that runs out of steps may have up to 50 meV left. The size correction (after Kumagai and Oba) uses a static permittivity of 17.3 to 17.9 by axis. Of two sites it is on the one that is lowest at a charge of +1, by 0.01 eV in PBEsol. Its other charges were started only there, and on another site its levels may differ.", "VASP then ran HSE06 on three of the defect's structures and on the perfect cell, with the atoms held. Those are the states that were stable in r²SCAN or might become so, and the hybrid hasn't tested any other charge. The valence-band top is the perfect cell's highest level, moved by r²SCAN's step from its k-point to the true top, and the gap of 1.8 eV is HSE06's by our DFT code. The 4f electrons of Tb and Er are held in the core, so any band edge, level or trapping that they would bring is left out.", "Only the nearest neighbours are listed, so longer bonds may be left out.", "The remaining notes are on the crystal's structure and ground state.", "Tb and Er are calculated as trivalent, with their 4f electrons held in the core, so those moments and levels are left out. Their PAW files are pslibrary's, regenerated with an added f projector that was set by agreement with VASP.", "r²SCAN puts Cu's and Ag's filled d levels too high, so such a compound's gap is typically 0.6 to 1.1 eV too narrow, and can close."], "caution": "Some of these results are doubtful; see the notes after them.", "values": {"host_band_gap_eV": 1.82, "stable_charges": [1, -1], "further_charges_may_be_stable": true, "transition_levels": [{"charges": "+1/-1", "above_valence_band_eV": 1.79, "below_conduction_band_eV": 0.04}]}, "structure": {"cell": {"a": 9.553, "b": 9.552, "c": 4.262}, "sites": [["Ag", "4c", 0.25, 0.25, 0], ["Tb", "2a", 0, 0, 0.2108], ["Er", "2b", 0, 0.5, 0.7845], ["Se", "4d", 0.204, 0, 0.7191], ["Se", "4e", 0, 0.3005, 0.2757]], "relaxed_in": "r²SCAN", "starting_structure": "a calculated one from the Open Quantum Materials Database"}, "ground_state": {"method": "r²SCAN", "program": "our DFT code", "energy_above_hull_meV_per_atom": 0, "magnetic_order_without_4f_moments": "none"}, "notes_on_the_results": {"notes": ["As the Fermi level rises through the gap, the defect's charge goes from +1 to −1. (+1/−1) lies 1.79 eV above the valence-band top and 0.04 eV below the conduction-band bottom. It takes more than one electron at once, but there the charge 0 lies 0.01 eV higher, so near that a negative U isn't shown.", "Counting from the valence-band top, the study from r²SCAN's energies, in the same gap, has (+1/−1) at 1.65 eV.", "At a charge of +1, it has 2 Tb at 2.23 to 2.26 Å, where Se had 2 Ag at 2.71 Å, 1 Er at 2.84 Å and 2 Tb at 2.86 to 2.91 Å (of which 2 Ag are now 3.52 Å away and 1 Er is now 3.80 Å away), and lies 0.8 Å off the site, and 2 Ag atoms have moved 0.7 Å away from the defect's site. At a charge of −1, it has 2 Tb at 2.15 to 2.22 Å, where Se had 2 Ag at 2.71 Å, 1 Er at 2.84 Å and 2 Tb at 2.86 to 2.91 Å (of which 2 Ag are now 3.15 to 3.28 Å away and 1 Er is now 3.92 Å away), and lies 1.2 Å off the site.", "The level (+1/−1) lies so near the conduction-band bottom that the charge −1 may not be stable."], "on_the_method": {"known_error": "Twenty donors' levels were 0.13 eV from measured ones on average, but the eight deeper than 0.1 eV were 0.3 off and the worst 1.2."}}, "run_times": {"this_property": ["Our DFT code, r²SCAN single point (8 atoms, 48 k-points): 22 s on 4 vCPUs (Intel Xeon).", "Our DFT code, HSE06 single point with band energies (8 atoms, 105 k-points, bands at 3 k-points): 94 s on 16 vCPUs (AMD EPYC).", "Our DFT code, r²SCAN single point with band energies (8 atoms, 108 k-points, bands at 4 k-points): 29 s on 4 vCPUs (Intel Xeon).", "Our DFT code, r²SCAN DFPT Γ-point phonons, permittivity and Born charges with their ground state (8 atoms, 128 k-points, 1,024-point k-mesh for the field's response in a reduced basis): 8.3 min on 16 vCPUs (Intel Xeon).", "pydefect, finite-size charge corrections, 13 runs: 2 s each on 4 vCPUs, summing to 26 s.", "Its runs, timed or not, include those on the perfect crystal, and the semilocal search for the defect's structures."]}}